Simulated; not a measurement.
{"material": "amorphous Nb₄₃Ta₃₀Ti₂₇ oxide", "nominal_atomic_percent": {"Nb": 12.78, "O": 70.28, "Ta": 8.92, "Ti": 8.02}, "how_its_cells_were_made": "The learned potential PET-MAD-S 1.6 cooled 6 melts of about 101 atoms (starting temperature 3900 to 4500 K) at 87 to 99 K/ps, with its pressure corrected to DFT's, to 45% of their starting temperature, and then to 300 K in a few ps. VASP, in r²SCAN+rVV10 without spin, then relaxed each glass's atoms and volume at 0 K. Springs kept the hot anions from pairing. So fast a quench leaves more disorder than a real glass has, and the composition may really crystallise or unmix.", "cell": "Number 6 of 6. One cell's values scatter about the glass's.", "atoms_in_the_cell": {"Nb": 13, "O": 71, "Ta": 9, "Ti": 8}, "structure": {"method": "A learned potential's quench, last relaxed in r²SCAN+rVV10 by our DFT code.", "cubic_cell_side_angstrom": 11.142, "positions_angstrom": {"Nb": [[0.35, 3.76, 4.85], [9.89, 10.09, 2.38], [10.47, 8.45, 7.87], [3.84, 3.14, 4.71], [1.15, 6.86, 5.73], [5.71, 8.08, 4.3], [9.33, 2.91, 9.61], [6.98, 5.04, 3.85], [1.38, 0.47, 1.51], [8.58, 6.61, 1.51], [3.25, 0.88, 10.27], [10.15, 0.18, 5.72], [9.14, 8.27, 4.74]], "O": [[5.73, 8.83, 10.95], [3.88, 6.37, 0.02], [1.23, 0.24, 10.76], [5.48, 3.91, 4.0], [2.9, 2.67, 10.09], [3.72, 1.79, 3.51], [6.36, 6.32, 5.02], [9.15, 10.26, 4.2], [2.61, 5.91, 6.36], [2.08, 7.89, 4.36], [9.8, 9.83, 9.09], [2.0, 6.95, 1.87], [2.62, 5.17, 8.98], [1.44, 4.76, 0.1], [9.52, 2.64, 7.77], [2.01, 3.16, 5.49], [5.03, 4.84, 7.13], [6.46, 8.65, 2.64], [3.98, 4.2, 1.23], [10.41, 8.42, 3.34], [10.35, 4.31, 6.15], [3.01, 7.66, 8.55], [8.46, 6.81, 3.57], [10.91, 3.71, 3.03], [7.8, 6.65, 10.87], [2.45, 0.16, 8.63], [1.34, 8.78, 6.51], [10.04, 1.22, 9.94], [7.37, 10.7, 10.54], [0.53, 7.21, 10.52], [10.26, 7.32, 5.95], [0.61, 5.66, 4.46], [9.54, 9.53, 6.5], [7.06, 2.97, 6.78], [4.85, 6.7, 3.01], [5.83, 0.47, 4.47], [6.36, 0.18, 7.52], [2.42, 10.74, 3.09], [7.52, 5.44, 8.16], [0.58, 10.64, 4.91], [7.31, 5.26, 1.96], [5.0, 0.62, 9.91], [0.93, 9.3, 8.84], [4.62, 7.77, 6.13], [10.9, 0.52, 2.57], [10.19, 5.78, 1.33], [7.53, 3.03, 9.51], [0.44, 9.63, 1.3], [3.22, 10.38, 6.25], [4.29, 9.48, 4.05], [9.29, 7.31, 8.65], [4.44, 9.53, 8.81], [9.71, 3.24, 0.44], [10.98, 0.39, 7.39], [7.12, 8.75, 8.51], [5.21, 4.13, 9.69], [8.37, 11.0, 1.77], [2.94, 4.71, 3.6], [10.58, 4.5, 9.4], [2.87, 8.89, 11.05], [8.68, 8.6, 1.31], [7.25, 8.69, 5.16], [4.7, 2.21, 6.08], [8.26, 3.98, 4.59], [3.28, 0.67, 1.02], [1.15, 2.33, 1.32], [8.31, 1.1, 5.78], [10.47, 2.03, 5.12], [0.57, 6.7, 7.8], [5.4, 6.88, 8.94], [5.64, 11.0, 1.79]], "Ta": [[3.63, 4.42, 10.52], [6.97, 9.84, 1.11], [6.23, 10.29, 9.1], [2.27, 9.72, 4.75], [0.04, 3.94, 1.21], [3.47, 5.79, 2.21], [0.83, 5.72, 9.43], [2.66, 9.55, 7.91], [4.18, 6.49, 7.38]], "Ti": [[6.42, 4.06, 8.2], [1.43, 8.18, 0.66], [4.57, 0.09, 3.22], [4.31, 7.92, 10.2], [8.91, 2.95, 6.1], [7.47, 7.02, 9.13], [11.1, 11.05, 9.19], [6.37, 1.25, 6.07]]}}, "density": {"method": "The volume that VASP's r²SCAN+rVV10 gave after the learned potential's quench.", "known_error": "It was 4% from the measured density (root mean square) in 45 oxide glasses and dense films.", "g_per_cm3": 5.23}, "thermal_conductivity": {"method": "Calculated by the harmonic theory of Allen and Feldman, in r²SCAN+rVV10 without spin, by our plane-wave PAW DFT code. That relaxed the cell's atoms again at its volume, to 0.003 eV/Å, and found its force constants by perturbation theory, at 500 eV and Γ. They were interpolated to 4×4×4 wavevectors, with the long-ranged forces of the Born charges. A mode's diffusivity sums its couplings to the others by the heat flux, and we gave that sum's delta function a Gaussian's standard deviation of 1.1 meV, which is four spacings of the lower half of the modes. The modes have Bose–Einstein statistics, and the structure is frozen at every temperature. Anharmonicity, the long free paths of sound waves, any electrons' heat and a film's interfaces are left out.", "known_error": "It usually reads low, and it failed its check on films. For about 55 bulk oxide glasses at room temperature, it gave a median 0.8 of the measured value, and 0.65 to 1.1 for eight in ten. About a quarter of those were measured as diffusivities, which we multiplied by our own heat capacities. For 19 oxide and nitride films the median was 0.8 too, but that range was 0.5 to 1.6, and it predicted the changes between one laboratory's films no better than assuming none. In–Zn and In–Ga–Zn oxides read 0.45 to 0.75, and no oxide of Hf or Zr could be checked. Other temperatures are nearly unchecked, and the cold values can be much lower still, as Si₃N₄'s was at 100 K.", "at_300_k_w_per_m_k": 0.753, "along_x_y_and_z_at_300_k_w_per_m_k": [0.791, 0.723, 0.746], "by_temperature_w_per_m_k": {"100 K": 0.392, "150 K": 0.533, "200 K": 0.632, "250 K": 0.702, "300 K": 0.753, "400 K": 0.819, "500 K": 0.856, "600 K": 0.879}}, "dielectric_response": {"method": "Perturbation theory in r²SCAN+rVV10 by our DFT code, on a shifted 2×2×2 mesh, with the ions' part from the harmonic modes at Γ. One soft mode can dominate that part in a cell.", "known_error": "These weren't themselves checked against measurements. In 356 oxide cells both constants were a median 2% above those of a method in VASP, whose static constant erred by about 25% against measured oxides. That one was 1.6 to 1.8 times too high for five of nine films with much La or Zr, and only 0.4 to 0.6 of the four highest measured constants, those of Nb₂O₅, SrTa₂O₆, LaLuO₃ and a bismuth borate.", "electronic_dielectric_constant": 4.65, "static_dielectric_constant": 23.6, "mean_born_charges_e": {"Nb": 6.25, "O": -2.53, "Ta": 6.21, "Ti": 5.35}}, "run_times": ["r²SCAN+rVV10 relaxation, perturbation theory with a field and Allen–Feldman sums in our DFT code (101 atoms): 546 s on 16 vCPUs (AMD EPYC)."]}